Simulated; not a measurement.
{"step": "CH3O* → HCHO* + H*", "face": "RhAl(110)", "about": "Part of a network of reactions for the thermal atomic layer deposition of RhAl on itself. The slab was cut from the crystal at rev-vdW-DF2's lattice (a = 2.990 Å), and is 6.4 Å thick, with its lowest 50% of atoms held and Al and Rh outermost. In rev-vdW-DF2 it had the lowest surface energy of 8 endings of 5 low-index faces that aren't polar, each in its smallest cell, at chemical potentials midway between those of the film's equilibria with its two neighbouring solids. In rev-vdW-DF2's tests of this slab with Cl, CO and an adatom, a finer k-mesh than the energies' moved an energy of adsorption by up to 0.04 eV (2.3%), a wider cell (where the site was the same) by 0.009 eV (0.5%), and more held layers by 0.06 eV (3.7%), where the percentages are of those energies' mean size.", "method": "Plane-wave PAW DFT in our DFT code. rev-vdW-DF2 made the structures and vibrations, from starts that learned potentials proposed, and r²SCAN+rVV10, optB88-vdW and RPBE are single points on those structures. optB88-vdW is close kin to rev-vdW-DF2, so their agreement shows little, and RPBE has no dispersion, so it binds large fragments too weakly. A star marks what is adsorbed. Each fragment is alone in its cell on a clean face, where a film that grows is crowded and rough. Energies are electronic, with no zero-point energy unless they say so. The slab is Al32Rh32, with its lowest 32 atoms held, in a cell of 1.01 nm² by 22.5 Å, with a dipole correction. Its k-mesh is 2×2 shifted for structures and 3×3 for energies, which are extrapolated from a Gaussian smearing of 0.2 eV. Each energy had a search for lower electronic states. rev-vdW-DF2's also tested for a magnet, and the other methods have spin only where it found one. Wavenumbers are with the slab held still, so by the reduced mass the stretch of a bond to one of its atoms is too low, by up to about half where that atom is much the lighter. Reactants and products are each at their lowest found, and apart, from runs that aren't among those timed here. Atoms count as bonded within 1.22 times the sum of their covalent radii plus 0.1 Å, and hollows of different stacking aren't told apart.", "search": "The learned potential PET-MAD began 18 scans and 40 guesses with the bonds half made, and refined the lowest, which it also tried at 24 other places. Another learned potential climbed from 32 copies of the lowest tops. DFT tried 2 of the lowest paths, and a lower one may exist. Moves between sites and conformers are taken to be faster than the step. One calculator jumped between all these structures, which is the likely cause of any warning on its trajectory's energy.", "known_errors": ["Against 15 barriers of small molecules on Ru, Rh, Ir and NiAl, derived from measurements (three are those of functionals that match molecular beams, one of them RPBE), the mean absolute error was 0.41 eV (46% of the mean size) in rev-vdW-DF2, 0.50 (55%) in r²SCAN+rVV10, 0.35 (39%) in optB88-vdW and 0.16 (18%) in RPBE. On average rev-vdW-DF2 put the 7 from the gas 0.56 eV (77%) too low, the 5 splittings on the surface 0.29 eV (31%) too low and the 3 recombinations 0.28 eV (22%) too high. In rev-vdW-DF2, 29 differences between them of over 0.2 eV (0.87 on average) were 58% off, and 86% had the right sign. So rev-vdW-DF2 missed our pass mark (0.2 eV and 25%, with differences under 50% off and 85% right in sign). RPBE met it. Trends between faces are barely tested. No measured case had a halogen, a precursor or a large ligand, or was on Mo or a silicide.", "A random 162 steps were searched again on PET-MAD alone, about three times as hard and from another seed. In rev-vdW-DF2 its top was over 0.1 eV lower (about 14% of a typical barrier) in 24, and that much higher in 11. Only 10 of the lower ones were converged saddles that lead to the products, and those were at most 0.5 eV lower.", "As a test of the program alone, VASP made r²SCAN+rVV10 single points on the same structures for 1099 steps of smaller fragments without spin. Its barriers differed from our DFT code's by a mean 0.004 eV (0.6% of their mean size), and by at most 0.03."], "outcome": "The top is a saddle that was converged on DFT's forces, with a negative curvature along its mode. DFT relaxations from its two sides gave the structures before and after it. Those could stop at 0.05 eV/Å, so either may be a shelf and no true minimum.", "top_above_the_reactants_eV": {"rev-vdW-DF2": 0.99, "r²SCAN+rVV10": 0.94, "optB88-vdW": 1.11, "RPBE": 1.09, "range": "0.17 eV, 16% of their mean size (0.17 eV without RPBE)"}, "reaction_energy_eV": {"rev-vdW-DF2": 0.35, "r²SCAN+rVV10": 0.3, "optB88-vdW": 0.46, "RPBE": 0.48, "range": "0.18 eV, 45% of their mean size (0.16 eV without RPBE)", "signs": "agree"}, "rates": {"about": "By transition-state theory, at kT/h over the highest in free energy of the top and the two sides, with no tunnelling, diffusion or count of equivalent paths. Where two fragments meet, a constant is per site, and is to be multiplied by both coverages. The adsorbate's atoms vibrate harmonically on a rigid slab, with imaginary modes and those under 50 cm⁻¹ raised to that, which understates the entropy of what is loosely bound.", "°C": [200, 300, 400], "forward": {"rev-vdW-DF2_zero_point_change_to_the_top_eV": -0.15, "rev-vdW-DF2_prefactor_over_the_top_at_300_°C_per_s": "1.8e+12", "log10_rate_constant_per_s": {"rev-vdW-DF2": [3.2, 4.8, 6.0], "r²SCAN+rVV10": [3.8, 5.3, 6.4], "optB88-vdW": [2.0, 3.8, 5.1], "RPBE": [2.2, 4.0, 5.3], "range": [1.8, 1.5, 1.3], "range_without_RPBE": [1.8, 1.5, 1.3]}}, "backward": {"rev-vdW-DF2_zero_point_change_to_the_top_eV": 0.01, "rev-vdW-DF2_prefactor_over_the_top_at_300_°C_per_s": "1.3e+13", "log10_rate_constant_per_s": {"rev-vdW-DF2": [6.0, 7.3, 8.2], "r²SCAN+rVV10": [6.1, 7.4, 8.3], "optB88-vdW": [6.0, 7.3, 8.2], "RPBE": [6.5, 7.7, 8.5], "range": [0.5, 0.4, 0.3], "range_without_RPBE": [0.1, 0.1, 0.1]}}}, "in_rev-vdW-DF2": {"apart": {"CH3O*": "O to 2 Al and 1 Rh", "HCHO*": "C to 1 Rh; O to 1 Al and 1 Rh", "H*": "H to 1 Al and 2 Rh"}, "along_the_path": {"before": {"eV_against_the_top_on_the_structures_mesh": -1.07, "parting_C1–H4_Å": 1.1, "bonded": "O to 2 Al and 1 Rh"}, "top": {"eV_against_the_top_on_the_structures_mesh": 0.0, "parting_C1–H4_Å": 1.59, "bonded": "C to 1 Rh; H to 1 Rh; O to 1 Al and 1 Rh"}, "after": {"eV_against_the_top_on_the_structures_mesh": -0.57, "parting_C1–H4_Å": 2.64, "bonded": "C to 1 Rh; H to 1 Al and 2 Rh; O to 1 Al and 1 Rh"}}, "at_the_top": {"bonds_to_the_slab_Å": {"C1–Rh(s)": [2.29], "H4–Rh(s)": [1.62], "O5–Al(s)": [1.84], "O5–Rh(s)": [2.37]}, "own_bonds_Å": {"C1–H2": 1.1, "C1–H3": 1.1, "C1–O5": 1.4}, "bader_charge_e": -0.76, "bader_charges_e": {"C1": 0.41, "H2": 0.03, "H3": 0.04, "H4": -0.03, "O5": -1.22}, "work_function_eV": {"clean": 5.05, "with_it": 4.68}, "d_band_centre_of_the_bonded_atoms_when_clean_eV": -1.61, "largest_move_of_a_slab_atom_Å": 0.18, "wavenumbers_cm-1": "808i 132 204 254 275 399 500 818 955 1180 1239 1430 1943 2937 3002", "structure_Å": "C1 0.00 0.00 2.01; H2 0.99 0.18 2.44; H3 -0.78 0.19 2.76; H4 -0.40 1.44 1.47; O5 -0.13 -1.31 1.52; Rh(s) -0.09 0.98 -0.05; Al(s) 0.94 -1.65 0.06; Rh(s) -1.80 -1.42 -0.16"}}, "run_times": ["a search for a fragment's poses with the learned potential PET-MAD (69 atoms): 154 s on 16 vCPUs (AMD EPYC).", "a search for a step's saddles with the learned potential PET-MAD (69 atoms): 342 s on 16 vCPUs (AMD EPYC).", "rev-vdW-DF2 search for a saddle and its ends in our DFT code, with the learned potential PET-MAD choosing the steps (69 atoms): 807 s on 16 vCPUs (Intel Xeon).", "rev-vdW-DF2 relaxation of a slab in our DFT code (64 atoms): 21 s on 16 vCPUs (AMD EPYC).", "rev-vdW-DF2 single point on a slab in our DFT code, with a search for lower electronic states, 3 runs (64 to 69 atoms): 12 to 139 s each on 16 vCPUs (AMD EPYC).", "r²SCAN+rVV10 single point on a slab in our DFT code, with a search for lower electronic states, 2 runs (64 to 69 atoms): 55 to 361 s each on 16 vCPUs (AMD EPYC, Intel Xeon).", "optB88-vdW single point on a slab in our DFT code, with a search for lower electronic states, 2 runs (64 to 69 atoms): 19 to 29 s each on 16 vCPUs (AMD EPYC).", "RPBE single point on a slab in our DFT code, with a search for lower electronic states, 2 runs (64 to 69 atoms): 16 to 44 s each on 16 vCPUs (AMD EPYC, Intel Xeon).", "searches for saddles and their ends with a learned potential, and not DFT (69 atoms): 23 s on one shared H100.", "rev-vdW-DF2 force constants of an adsorbate by finite differences in our DFT code (69 atoms): 298 s on 16 vCPUs (AMD EPYC)."]}